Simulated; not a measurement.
{"formula": "KLiMgBr4", "space_group": "P2_1/m", "property": "spin–orbit splittings at the band edges", "method": {"name": "r²SCAN with spin–orbit coupling", "program": "dft", "known_error": "In our tests on 11 semiconductors with no atom heavier than tellurium, r²SCAN's split-off energies were typically 5% under the measured ones (in Carrier and Wei, arXiv:cond-mat/0403409), while its gaps are usually too narrow, and its spin splittings have had only one test against measurement (Sakano et al., arXiv:1205.3005)."}, "notes": ["The bands, and so the gap, were made self-consistent with spin–orbit coupling, with no atom moved.", "The crystal has an inversion, which with time reversal keeps every level twofold, so no band's spins are split.", "Coordinates of k are in the reciprocal axes of the conventional cell.", "The remaining notes are on the crystal's structure and ground state.", "The gap of a halide in r²SCAN+rVV10 is typically 25 to 35% too narrow, by our tests."], "values": {"r²SCAN_gap_without_the_coupling_eV": 4.72, "r²SCAN_gap_with_the_coupling_eV": 4.68, "valence_top_at": "zone-boundary point k = (0, 0, 0.5)", "conduction_bottom_at": "Γ", "valence_spin_splitting_meV": 0, "valence_spin_splitting_coefficient_α_eV_Å": 0, "conduction_spin_splitting_meV": 0, "conduction_spin_splitting_coefficient_α_eV_Å": 0}, "structure": {"cell": {"a": 6.566, "b": 7.486, "c": 8.577, "beta": 102.19}, "sites": [["K", "2e", 0.2121, 0.25, 0.0697], ["Li", "2e", 0.2995, 0.25, 0.6593], ["Mg", "2e", 0.7958, 0.25, 0.6587], ["Br", "2e", 0.4895, 0.25, 0.4328], ["Br", "2e", 0.6164, 0.25, 0.8923], ["Br", "4f", 0.0585, 0.0037, 0.7258]], "relaxed_in": "r²SCAN+rVV10", "starting_structure": "a calculated one from the Alexandria database"}, "ground_state": {"method": "r²SCAN+rVV10", "program": "dft", "energy_above_hull_meV_per_atom": 78, "magnetic_order": "none"}, "notes_on_the_results": {"notes": ["Without the coupling, neither edge is a threefold level that lies clear of the other bands, so no split-off energy is given."]}, "run_times": {"this_property": ["r²SCAN single point, 2 runs (14 atoms): 12 s (24 k-points) and 26 s (90 k-points) on 4 vCPUs (Intel Xeon).", "r²SCAN single point with band energies (14 atoms, 24 k-points, bands at 85 k-points): 9 s on 16 vCPUs (Intel Xeon).", "r²SCAN single point with band energies (14 atoms, 24 k-points, bands at 21 k-points): 25 s on 4 vCPUs (Intel Xeon).", "r²SCAN+SOC single point with band energies (14 atoms, 24 k-points, with a search for the band edges over many further k-points): 8 s on 16 vCPUs (Intel Xeon).", "Together these used 8.7 vCPU-minutes."]}}